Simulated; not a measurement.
{"formula": "C16H14Cl2N2", "space_group": "P-1", "property": "orbital make-up of the electronic states", "method": {"name": "r²SCAN+rVV10, with Löwdin's projections of the states", "program": "our DFT code", "known_error": "In our tests on 61 crystals, our DFT code and VASP agreed within 0.05 eV on a centre and 1 point on a share nine times in ten, but another choice of orbitals often changes a share by 10 to 60% of itself, and typically moves a centre by 0.1 eV, or by 0.3 for an early metal's d and 0.7 for a metal's p."}, "notes": ["Our DFT code projects the states on free atoms' orbitals, made orthogonal by Löwdin's method, and our own script averages over energy, so counts and shares are approximate.", "A shell's centre is the mean energy of the middle 80% of its filled states, over all its element's atoms, and its marks are the means around their 10% and 90% points. Its count includes its share of the bonds, so a formally empty shell has one too.", "What a shell has below the lowest energy that is counted, as in the 2s bands of N, O and F, is left out, so its count can be short.", "Energies are from the valence-band top, and states are counted down to −12 eV. A shell may have gaps between its marks, so its centre is a mean and needn't be a level. Weight in a distant band can pull a mark far out, and the centre too.", "The shares of the highest filled and the lowest empty state are means over any states that are degenerate with them. Those within 0.3 eV can differ, since a flatter band nearby can outweigh that state.", "The rest of the states lies in shells that aren't named, such as most elements' outer s, or in no orbital, as between the atoms.", "The remaining notes are on the crystal's structure and ground state.", "In a crystal of molecules, the gap in r²SCAN+rVV10 was typically 35 to 45% narrower than by G₀W₀ in our tests."], "structure": {"cell": {"a": 6.846, "b": 9.954, "c": 10.116, "alpha": 86.89, "beta": 85.58, "gamma": 75.7}, "sites": [["C", "2i", 0.0215, 0.3005, 0.2922], ["C", "2i", 0.0258, 0.5304, 0.1932], ["C", "2i", 0.1041, 0.566, 0.3206], ["C", "2i", 0.1719, 0.2685, 0.3991], ["C", "2i", 0.1742, 0.1514, 0.4818], ["C", "2i", 0.2644, 0.322, 0.1109], ["C", "2i", 0.2718, 0.2182, 0.0222], ["C", "2i", 0.3048, 0.3515, 0.4195], ["C", "2i", 0.3074, 0.1165, 0.5815], ["C", "2i", 0.378, 0.7013, 0.9388], ["C", "2i", 0.3771, 0.8021, 0.0286], ["C", "2i", 0.4492, 0.1559, 0.9515], ["C", "2i", 0.4423, 0.3619, 0.1323], ["C", "2i", 0.4426, 0.3114, 0.5177], ["C", "2i", 0.4459, 0.1942, 0.599], ["C", "2i", 0.45, 0.4677, 0.2332], ["H", "2i", -0.001, 0.7983, 0.7395], ["H", "2i", 0.0009, 0.5534, 0.4053], ["H", "2i", 0.0709, 0.0874, 0.4668], ["H", "2i", 0.0918, 0.5767, 0.106], ["H", "2i", 0.1261, 0.6433, 0.6645], ["H", "2i", 0.1381, 0.427, 0.8066], ["H", "2i", 0.1108, 0.6749, 0.3164], ["H", "2i", 0.1339, 0.1879, 0.0071], ["H", "2i", 0.2389, 0.6725, 0.9218], ["H", "2i", 0.3981, 0.5586, 0.7308], ["H", "2i", 0.4299, 0.5713, 0.1855], ["H", "2i", 0.4522, 0.0761, 0.8825], ["H", "2i", 0.4466, 0.8358, 0.3252], ["H", "2i", 0.4549, 0.6238, 0.467], ["N", "2i", 0.0727, 0.3811, 0.1759], ["N", "2i", 0.3028, 0.4781, 0.3463], ["Cl", "2i", 0.1546, 0.8798, 0.1198], ["Cl", "2i", 0.302, 0.9721, 0.686]], "relaxed_in": "r²SCAN+rVV10", "starting_structure": "a measured one from the Crystallography Open Database"}, "values": {"filled_shells": {"C 2p": {"electrons_per_atom": 2.7, "centre_eV": -5.45, "lower_mark_eV": -9.5, "upper_mark_eV": -1.6}, "H 1s": {"electrons_per_atom": 0.7, "centre_eV": -5.99, "lower_mark_eV": -9.8, "upper_mark_eV": -3.4}, "N 2p": {"electrons_per_atom": 3.4, "centre_eV": -4.25, "lower_mark_eV": -9.4, "upper_mark_eV": -0.1}, "Cl 3p": {"electrons_per_atom": 5.1, "centre_eV": -3.89, "lower_mark_eV": -7.1, "upper_mark_eV": -2.1}}, "shares_within_0.3_eV_of_the_valence_band_top_percent": {"N 2p": 54, "C 2p": 30, "H 1s": 6, "Cl 3p": 3, "the rest": 7}, "shares_within_0.3_eV_of_the_conduction_band_bottom_percent": {"C 2p": 85, "H 1s": 4, "Cl 3p": 1, "N 2p": 1, "the rest": 9}, "shares_of_the_highest_filled_state_percent": {"N 2p": 50, "C 2p": 33, "H 1s": 6, "Cl 3p": 4, "the rest": 7}, "shares_of_the_lowest_empty_state_percent": {"C 2p": 84, "H 1s": 5, "Cl 3p": 1, "the rest": 10}}, "ground_state": {"method": "r²SCAN+rVV10", "program": "our DFT code", "energy_above_hull_meV_per_atom": 283, "magnetic_order": "none"}, "run_times": {"this_property": ["Our DFT code, r²SCAN+rVV10 single point with density of states (68 atoms, 36 k-points, 324-point k-mesh for the density of states): 4.9 min on 16 vCPUs (Intel Xeon)."]}}